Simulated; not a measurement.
{"formula": "Ti8C3N3S2", "space_group": "P-3m1", "property": "optical response and colour of a metal", "method": {"name": "r²SCAN", "program": "dft", "known_error": "In our tests on 21 metals, its reflectance near 633 nm missed the measured one by 4 percentage points in the median, but by 19 to 28 in copper, TiN and AuAl₂, and in an earlier test by 38 in VN."}, "notes": ["The spectrum is that of independent particles, without local fields or spin–orbit coupling. The free electrons' damping isn't calculated, but taken as 0.1 eV. The transitions between bands are smeared by 0.1 eV, and their lifetimes, which would smooth peaks and dips, are left out.", "A reflectance is a flat surface's at normal incidence, and the colour is that of its mirror reflection in daylight. They and ε are means over polarisations. The film is free-standing and has that mean ε, and the sunlight is AM1.5G. The sphere is far smaller than the wavelength, and a value for a range is a mean over photon energy.", "The lowest plasmon is taken as the first energy at which ε₁ rises through zero with an ε₂ under 2, or under 5 if that zero is sharp. The strongest peak of energy loss can lie far higher. Over 8 eV ε₁ often grazes zero, so the plasmon can be many eV wide, and another zero could have counted. Its energy hasn't been tested against measurement."], "values": {"unscreened_plasma_energy_of_free_electrons_eV": 2.77, "least_unscreened_plasma_energy_over_polarisations_eV": 2.38, "polarisation_of_plasmon_and_onset": "across c", "lowest_plasmon_eV": 16.74, "interband_onset_eV": null, "reflectance_percent": {"450 nm": 40, "550 nm": 48, "633 nm": 62, "650 nm": 63}, "permittivity_at_633_nm": {"ε1": -9.7, "ε2": 16}, "interband_ε2": {"0.5 eV": 71, "0.75 eV": 52, "1 eV": 52, "1.25 eV": 36, "1.5 eV": 27, "2 eV": 14, "3 eV": 12, "5 eV": 9.6}, "plasmonic_quality_−ε1/ε2_at_633_nm": 0.6, "colour_CIELAB": {"L*": 76, "a*": 9, "b*": 11, "C*": 14}, "sunlight_absorbed_by_an_opaque_piece_percent": 41, "daylight_through_a_10_nm_film_percent": 39, "width_of_hyperbolic_range_eV": 0.0, "absorption_of_a_small_sphere_in_water_um2_per_um3": {"400 to 700 nm": 20, "700 to 1350 nm": 4.6}, "mean_interband_ε2_from_800_to_2500_nm": 46}, "structure": {"cell": {"a": 3.108, "c": 21.03}, "sites": [["Ti", "2c", 0, 0, 0.1702], ["Ti", "2c", 0, 0, 0.3342], ["Ti", "2d", "1/3", "2/3", 0.0569], ["Ti", "2d", "1/3", "2/3", 0.441], ["C", "1a", 0, 0, 0], ["C", "2d", "1/3", "2/3", 0.8806], ["N", "1b", 0, 0, 0.5], ["N", "2d", "1/3", "2/3", 0.6131], ["S", "2d", "1/3", "2/3", 0.2533]], "relaxed_in": "r²SCAN", "starting_structure": "a calculated one from the Open Quantum Materials Database"}, "ground_state": {"method": "r²SCAN", "program": "dft", "energy_above_hull_meV_per_atom": 73, "magnetic_order": "none"}, "notes_on_the_results": {"notes": ["The free electrons' plasma energy is 2.77 eV (2.9 across c and 2.4 along c). The plasmon is given for light polarised across c, where the crystal conducts best. That polarisation's ε₁ first rises through zero at 0.69 eV, but with an ε₂ of 53 that is too damped to count as a plasmon. The lowest zero that is sharp, or has little loss, is the plasmon at 16.74 eV.", "Up to 8 eV, the mean ε₂ of the transitions between bands has a local peak of 12 at 3.0 eV. For light polarised across c, the ε₂ of the transitions between bands is already over 1 at 0.3 eV, the lowest energy that is looked at, so no onset is given. A clear window, in which it stays under 1 just above the plasmon, is looked for only where the plasmon lies under 5 eV.", "At 633 nm, by axis, ε is −5.5 + 11i across c and −18 + 26i along c. Depending on the polarisation, it reflects 57% across c and 72% along c, a contrast of 16 points by the unrounded values.", "The absorption of a small sphere of it in water has no strong, clear peak between 0.5 and 5 eV, but rises to 43 μm² per μm³ by 5 eV. The sphere's plasmon needs ε₁ near −3.5 and a small ε₂.", "From 2.25 eV to 2.93 eV, ε₁ is negative for one polarisation and positive for another, and that is the widest of several such stretches. But to count as hyperbolic it has to be larger in size than ε₂ in both, and no such range is 0.05 eV wide. Within that stretch it comes nearest at 2.48 eV, where ε is 2.8 + 8.8i across c and −3.1 + 9.6i along c."]}, "run_times": {"this_property": ["r²SCAN single point with independent-particle optics (16 atoms, 392 k-points, 168 bands, k·p interpolation between the k-points): 2.2 min on 4 vCPUs (AMD EPYC)."]}}